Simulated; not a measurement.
{"formula": "LaZr2Pt2", "space_group": "I4/mmm", "property": "optical response and colour of a metal", "method": {"name": "r²SCAN", "program": "dft", "known_error": "In our tests on 21 metals, its reflectance near 633 nm missed the measured one by 4 percentage points in the median, but by 19 to 28 in copper, TiN and AuAl₂, and in an earlier test by 38 in VN."}, "notes": ["The spectrum is that of independent particles, without local fields or spin–orbit coupling. The free electrons' damping isn't calculated, but taken as 0.1 eV. The transitions between bands are smeared by 0.1 eV, and their lifetimes, which would smooth peaks and dips, are left out.", "A reflectance is a flat surface's at normal incidence, and the colour is that of its mirror reflection in daylight. They and ε are means over polarisations. The film is free-standing and has that mean ε, and the sunlight is AM1.5G. The sphere is far smaller than the wavelength, and a value for a range is a mean over photon energy.", "r²SCAN misplaces the f levels of La, so the transitions from or to them are unreliable.", "The lowest plasmon is taken as the first energy at which ε₁ rises through zero with an ε₂ under 2, or under 5 if that zero is sharp. The strongest peak of energy loss can lie far higher. Over 8 eV ε₁ often grazes zero, so the plasmon can be many eV wide, and another zero could have counted. Its energy hasn't been tested against measurement."], "values": {"unscreened_plasma_energy_of_free_electrons_eV": 4.43, "least_unscreened_plasma_energy_over_polarisations_eV": 4.06, "polarisation_of_plasmon_and_onset": "across c", "lowest_plasmon_eV": 12.69, "interband_onset_eV": null, "reflectance_percent": {"450 nm": 45, "550 nm": 56, "633 nm": 53, "650 nm": 53}, "permittivity_at_633_nm": {"ε1": 0.9, "ε2": 21}, "interband_ε2": {"0.5 eV": 22, "0.75 eV": 31, "1 eV": 24, "1.25 eV": 24, "1.5 eV": 20, "2 eV": 21, "3 eV": 9.1, "5 eV": 12}, "colour_CIELAB": {"L*": 79, "a*": -3, "b*": 9, "C*": 10}, "sunlight_absorbed_by_an_opaque_piece_percent": 45, "daylight_through_a_10_nm_film_percent": 25, "width_of_hyperbolic_range_eV": 0.0, "absorption_of_a_small_sphere_in_water_um2_per_um3": {"400 to 700 nm": 19, "700 to 1350 nm": 6.2}, "mean_interband_ε2_from_800_to_2500_nm": 25}, "structure": {"cell": {"a": 4.662, "c": 10.839}, "sites": [["La", "2a", 0, 0, 0], ["Zr", "4d", 0, 0.5, 0.25], ["Pt", "4e", 0, 0, 0.3759]], "relaxed_in": "r²SCAN", "starting_structure": "a calculated one from the Open Quantum Materials Database"}, "ground_state": {"method": "r²SCAN", "program": "dft", "energy_above_hull_meV_per_atom": 58, "magnetic_order": "none"}, "notes_on_the_results": {"notes": ["The free electrons' plasma energy is 4.43 eV (4.6 across c and 4.1 along c). The plasmon is given for light polarised across c, where the crystal conducts best. That polarisation's ε₁ first rises through zero at 1.47 eV, but with an ε₂ of 17 that is too damped to count as a plasmon. The lowest zero that is sharp, or has little loss, is the plasmon at 12.69 eV.", "Up to 8 eV, the mean ε₂ of the transitions between bands has local peaks of 32 at 0.7 eV and 13 at 5.0 eV. For light polarised across c, the ε₂ of the transitions between bands is already over 1 at 0.3 eV, the lowest energy that is looked at, so no onset is given. A clear window, in which it stays under 1 just above the plasmon, is looked for only where the plasmon lies under 5 eV.", "At 633 nm, depending on the polarisation, it reflects 52% across c and 57% along c, a contrast of 6 points by the unrounded values.", "The absorption of a small sphere of it in water has no strong, clear peak between 0.5 and 5 eV, but rises to 40 μm² per μm³ by 5 eV. The sphere's plasmon needs ε₁ near −3.5 and a small ε₂.", "From 2.65 eV to 4.14 eV, ε₁ is negative for one polarisation and positive for another, and that is the widest of several such stretches. But to count as hyperbolic it has to be larger in size than ε₂ in both, and no such range is 0.05 eV wide. Within that stretch it comes nearest at 3.32 eV, where ε is 2.6 + 7.3i across c and −3.3 + 9.2i along c."]}, "run_times": {"this_property": ["r²SCAN single point with independent-particle optics (5 atoms, 512 k-points, 103 bands, k·p interpolation between the k-points): 63 s on 4 vCPUs (AMD EPYC)."]}}